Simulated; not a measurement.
{"formula": "Mg2NiO3", "space_group": "Immm", "property": "Bader charges", "method": {"name": "r²SCAN+U (U = 2.4 eV on Ni), with Bader's analysis of the density", "program": "our DFT code", "known_error": "In our tests on over 100 crystals, our DFT code's and VASP's mean charges of an element differed by 0.01 e in the median, and by about 0.3 e at most, in perchlorates, where our DFT code's match a calculation with all the electrons."}, "notes": ["A Bader charge is not an oxidation state: in a salt it's usually smaller, and in an alloy it also counts how the atoms share the space.", "Our own script averages the atoms' charges, and gives any maximum of the density on a bond between two like atoms of a non-metal or metalloid to those atoms.", "The remaining notes are on the crystal's structure and ground state.", "In our tests on oxides of divalent Mn or Ni, the gap in r²SCAN with a U was mostly too narrow, by up to 1.8 eV.", "r²SCAN+U can choose the wrong magnetic order, or give one to a crystal that really has none."], "structure": {"cell": {"a": 2.972, "b": 4.201, "c": 8.881}, "sites": [["Mg", "4i", 0, 0, 0.3348], ["Ni", "2a", 0, 0, 0], ["O", "2d", 0.5, 0, 0.5], ["O", "4j", 0.5, 0, 0.1683]], "relaxed_in": "r²SCAN+U (U = 2.4 eV on Ni)", "starting_structure": "a calculated one from the Open Quantum Materials Database"}, "values": {"mean_charges_e": {"Mg": 1.75, "Ni": 1.25, "O": -1.58}, "mean_basin_volumes_Å3": {"Mg": 4.4, "Ni": 8.6, "O": 12.7}}, "ground_state": {"method": "r²SCAN+U", "program": "our DFT code", "energy_above_hull_meV_per_atom": 3, "magnetic_order": "antiferromagnetic"}, "run_times": {"this_property": ["Our DFT code, r²SCAN+U single point with Bader charges (12 atoms, 400 k-points, spin-polarised): 9 s on 16 vCPUs (AMD EPYC)."]}}